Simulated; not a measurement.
{"formula": "Ca3SeS2", "space_group": "P-3m1", "property": "point defect", "of": {"defect": "La on Ca's site", "site": ["Ca", "2d", "1/3", "2/3", 0.3255]}, "method": {"name": "HSE06 supercell at one k-point, with the atoms held where r²SCAN left them after a search in PBEsol, and corrected for its size", "program": "VASP 6.6.1, with our DFT code for the band gap and the permittivities, and pydefect 0.10.1 for the correction"}, "notes": ["Charges from +1 to −1 were calculated, in a supercell of 54 atoms whose images lie 12.2 Å apart. There, at one mean-value k-point, away from Γ, VASP relaxed eleven defect structures with PBEsol, and then, with r²SCAN, the best at each charge that the defect held. A relaxation stops, often at its first step in the second functional, once it is predicted to gain under 4 meV more in the first or 8 meV in the second, and that gain is counted. One that runs out of steps may have up to 50 meV left. The size correction (after Kumagai and Oba) uses a static permittivity of 10.9 to 11.0 by axis. Of two sites it is on the one that is lowest at a charge of +1, by 0.01 eV in PBEsol. Its other charges were started only there, and on another site its levels may differ.", "Only the nearest neighbours are listed, so longer bonds may be left out.", "The remaining notes are on the crystal's structure and ground state.", "The gap in r²SCAN is typically 20 to 30% too narrow, by our tests."], "caution": "Some of these results are doubtful; see the notes after them.", "values": {"host_band_gap_eV": 3.11, "stable_charges": [1, 0], "transition_levels": [{"charges": "+1/0", "above_valence_band_eV": null, "below_conduction_band_eV": null}]}, "structure": {"cell": {"a": 4.083, "c": 10.008}, "sites": [["Ca", "1a", 0, 0, 0], ["Ca", "2d", "1/3", "2/3", 0.3255], ["Se", "1b", 0, 0, 0.5], ["S", "2d", "1/3", "2/3", 0.8372]], "relaxed_in": "r²SCAN", "starting_structure": "a calculated one from the Open Quantum Materials Database"}, "ground_state": {"method": "r²SCAN", "program": "our DFT code", "energy_above_hull_meV_per_atom": 7, "magnetic_order": "none"}, "notes_on_the_results": {"notes": ["VASP then ran HSE06 on two of the defect's structures and on the perfect cell, with the atoms held. Those are the states that were stable in r²SCAN or might become so, with any other spin that lay lowest in PBEsol but that neither of the two could hold, and the hybrid hasn't tested any other charge. The valence-band top is the perfect cell's highest level, moved by r²SCAN's step from its k-point to the true top, and the gap of 3.1 eV is HSE06's by our DFT code.", "A carrier is widely spread in the hybrid. In so small a cell its exchange with itself and the size correction then make its level too deep, so that isn't settled.", "As the Fermi level rises through the gap, the defect's charge goes from +1 to 0. (+1/0) isn't settled, and came out 2.95 eV above the valence-band top and 0.16 eV below the conduction-band bottom. No negative state was found to be stable in the gap.", "Counting from the valence-band top, the study from r²SCAN's energies, in the same gap, has (+1/0) shallow, about 0.047 eV from the conduction-band bottom by a hydrogen-like model.", "At a charge of +1, it has 3 S at 2.87 Å and 3 Se at 2.95 Å, where Ca had 3 S at 2.86 Å and 3 Se at 2.93 Å. At a charge of 0, with one unpaired electron, it has 3 S at 2.88 Å and 3 Se at 2.96 Å, where Ca had 3 S at 2.86 Å and 3 Se at 2.93 Å.", "At a charge of 0 a carrier has a wide orbital, which in so small a cell gains up to 0.10 eV too much by exchange with itself, so it may be bound that much less.", "Where La has a partly filled d or f shell, its levels are less sure, since its structures and spins come from semilocal functionals, and a hybrid too can misplace such a shell. At a charge of −1 the extra electrons spread widely from each of the search's usual starting structures that settled in PBEsol, whose conduction band lies too low. So four distorted starting structures were relaxed again at a k-point where that band lies 0.56 eV higher. None gave a settled structure with those electrons localised in the gap. A DX centre isn't ruled out.", "HSE06 often makes so wide a gap too narrow, by a few tenths of an eV or, in the widest, by over 2 eV, so levels may lie further from one edge or both than is given, and one just inside the true gap may be missed."], "on_the_method": {"known_error": "Twenty donors' levels were 0.13 eV from measured ones on average, but the eight deeper than 0.1 eV were 0.3 off and the worst 1.2."}}, "run_times": {"this_property": ["Our DFT code, r²SCAN single point (6 atoms, 72 k-points): 5 s on 4 vCPUs (Intel Xeon).", "Our DFT code, HSE06 single point (6 atoms, 72 k-points): 17 s on 16 vCPUs (AMD EPYC).", "Our DFT code, r²SCAN single point with band energies (6 atoms, 144 k-points, bands at 4 k-points): 5 s on 4 vCPUs (Intel Xeon).", "Our DFT code, r²SCAN DFPT Γ-point phonons, permittivity and Born charges with their ground state (6 atoms, 72 k-points, further k-points of its own for the field's response): 41 s on 4 vCPUs (Intel Xeon).", "pydefect, finite-size charge corrections, 11 runs: 2 to 3 s each on 4 vCPUs, summing to 26 s.", "Its runs, timed or not, include those on the perfect crystal, and the semilocal search for the defect's structures."]}}